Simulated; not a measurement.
{"formula": "Sr2Pd4InSb3", "space_group": "P-4m2", "property": "orbital make-up of the electronic states", "method": {"name": "r²SCAN, with Löwdin's projections of the states", "program": "our DFT code", "known_error": "In our tests on 61 crystals, our DFT code and VASP agreed within 0.05 eV on a centre and 1 point on a share nine times in ten, but another choice of orbitals often changes a share by 10 to 60% of itself, and typically moves a centre by 0.1 eV, or by 0.3 for an early metal's d and 0.7 for a metal's p."}, "notes": ["Our DFT code projects the states on free atoms' orbitals, made orthogonal by Löwdin's method, and our own script averages over energy, so counts and shares are approximate.", "A shell's centre is the mean energy of the middle 80% of its filled states, over all its element's atoms, and its marks are the means around their 10% and 90% points. Its count includes its share of the bonds, so a formally empty shell has one too.", "Energies are from the Fermi level, and states are counted down to −12 eV, or −17 for In 5s, In 5p, Sb 5s and Sb 5p. A shell may have gaps between its marks, so its centre is a mean and needn't be a level. Weight in a distant band can pull a mark far out, and the centre too.", "Densities of states are of both spins, and are converged to about 5%, except beside narrow peaks and in dips. Those at the Fermi level are averaged over about 0.1 eV, so beside a steep edge they take in its tail.", "The rest of the states lies in shells that aren't named, such as most elements' outer s, or in no orbital, as between the atoms. Most metals' empty p shells aren't projected on, so their neighbours' counts and shares take in part of that weight.", "The empty d shell of Sr is projected on for the shares, and not for the counts.", "The d shell of Sr is wide enough to take in part of the neighbours' states, so its weight at the Fermi level can be too high.", "These states are calculated without spin–orbit coupling, which would split In 5p and Sb 5p."], "structure": {"cell": {"a": 4.606, "c": 10.932}, "sites": [["Sr", "2g", 0, 0.5, 0.2407], ["Pd", "1a", 0, 0, 0], ["Pd", "1b", 0.5, 0.5, 0], ["Pd", "2g", 0, 0.5, 0.6317], ["In", "1c", 0.5, 0.5, 0.5], ["Sb", "1d", 0, 0, 0.5], ["Sb", "2g", 0, 0.5, 0.873]], "relaxed_in": "r²SCAN", "starting_structure": "a calculated one from the Alexandria database"}, "values": {"filled_shells": {"Pd 4d": {"electrons_per_atom": 9.4, "centre_eV": -3.26, "lower_mark_eV": -4.6, "upper_mark_eV": -1.7}, "In 5s": {"electrons_per_atom": 1.3, "centre_eV": -5.67, "lower_mark_eV": -7.9, "upper_mark_eV": -1.2}, "In 5p": {"electrons_per_atom": 2.2, "centre_eV": -2.91, "lower_mark_eV": null, "upper_mark_eV": -0.3}, "Sb 5s": {"electrons_per_atom": 1.6, "centre_eV": -9.81, "lower_mark_eV": -10.7, "upper_mark_eV": -4.3}, "Sb 5p": {"electrons_per_atom": 3.7, "centre_eV": -3.25, "lower_mark_eV": -5.3, "upper_mark_eV": -0.6}}, "states_at_the_fermi_level_per_eV_per_atom": 0.52, "mean_states_per_eV_per_atom_in_ranges_from_the_fermi_level": {"−1.5 to 0 eV": 0.54, "−0.3 to 0 eV": 0.51, "0 to 0.3 eV": 0.44, "0 to 1.5 eV": 0.36}, "shares_at_the_fermi_level_percent": {"Sb 5p": 33, "Pd 4d": 26, "Sr 4d": 18, "In 5p": 10, "Sb 5s": 4, "In 5s": 2, "the rest": 7}, "states_at_the_fermi_level_per_eV_per_atom_of_its_element": {"Sr 4d": 0.46, "Pd 4d": 0.34, "In 5s": 0.13, "In 5p": 0.5, "Sb 5s": 0.062, "Sb 5p": 0.57}}, "ground_state": {"method": "r²SCAN", "program": "our DFT code", "energy_above_hull_meV_per_atom": 5, "magnetic_order": "none"}, "notes_on_the_results": {"notes": ["Part of In 5p lies far down, among the s bands, which pull its lower mark down to −8.1 eV, so that isn't given as a value.", "Within 1.5 eV of the Fermi level the density of states, per eV and atom and averaged over about 0.1 eV, is highest (0.74) at −1.05 eV. Within 1.5 eV of the Fermi level it is lowest (0.28) at +1.25 eV."]}, "run_times": {"this_property": ["Our DFT code, r²SCAN single point with density of states, 2 runs (10 atoms, 256 k-points, 1,176-point k-mesh for the density of states): 43 to 46 s each on 16 vCPUs (AMD EPYC).", "Of these, the runs added for the analysis of the shells (methods run: r²SCAN) used 12 vCPU-minutes.", "Of these, the runs added for the analysis of the Fermi level (methods run: r²SCAN) used 11 vCPU-minutes.", "A calculation may also rest on runs that weren't added for it."]}}